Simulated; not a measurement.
{"formula": "AgGa(SeO3)2", "space_group": "Pnma", "property": "relaxed structure and formation energy", "method": {"name": "r²SCAN", "program": "dft", "known_error": "On oxides and halides in our tests, it missed measured formation enthalpies by 0.07 eV per atom and volumes by 1% on average. Its competing phases and elements may have used any of our builds. Put on one zero, their energies agreed within 0.13 meV per atom in nine of ten, but about one magnetic run in fifty ended in another state."}, "notes": ["A learned potential took the relaxation's first steps, and DFT finished it. No distortion of lower symmetry was looked for, except any that an order of spins or orbitals brings, so the crystal may be unstable against one.", "The hull is built from a list of measured and predicted phases of these elements, in the same method. Most of those were relaxed by a learned potential and then loosely by DFT, which in a few left the potential's cell as it was.", "In our tests the cohesive energies of 22 transition metals missed by 0.4 eV per atom on average, and a compound carries its elements' errors in proportion.", "A label such as Se1 counts that element's sites, in the structure's order.", "The formation energy is relative to fcc Ag, α-Ga, trigonal Se and O₂ molecules.", "Our list of phases has no other structure of this formula, so none was compared.", "r²SCAN puts Cu's and Ag's filled d levels too high, so such a compound's gap is typically 0.8 to 1.5 eV too narrow, and can close."], "structure": {"cell": {"a": 12.617, "b": 5.34, "c": 7.813}, "sites": [["Ag", "4c", 0.1227, 0.25, 0.0169], ["Ga", "4c", 0.3972, 0.25, 0.1991], ["Se", "4c", 0.2051, 0.25, 0.4846], ["Se", "4c", 0.436, 0.25, 0.7882], ["O", "4c", 0.3361, 0.25, 0.43], ["O", "4c", 0.481, 0.25, 0.9923], ["O", "8d", 0.0059, 0.0078, 0.8001], ["O", "8d", 0.2106, -0.0001, 0.6215]], "relaxed_in": "r²SCAN", "before_relaxation": {"source": "a guess, made by putting other elements into another crystal's structure, and relaxing or resizing it with learned potentials", "space_group": "Pnma", "cell": {"a": 12.598, "b": 5.337, "c": 7.881}, "sites": [["Ag", "4c", 0.1213, 0.25, 0.0206], ["Ga", "4c", 0.3962, 0.25, 0.1991], ["Se", "4c", 0.2055, 0.25, 0.4874], ["Se", "4c", 0.4352, 0.25, 0.7876], ["O", "4c", 0.3364, 0.25, 0.4311], ["O", "4c", 0.4786, 0.25, 0.991], ["O", "8d", 0.0055, 0.0066, 0.7982], ["O", "8d", 0.2115, 0.0004, 0.6242]]}}, "values": {"formation_energy_eV_per_atom": -1.041, "energy_above_hull_meV_per_atom": 0, "cohesive_energy_eV_per_atom": 3.82, "band_gap_eV": 3.57, "gap_is_direct": true, "least_direct_gap_eV": 3.57, "density_g_per_cm3": 5.44, "volume_Å3_per_atom": 13.16, "magnetic_order": "none", "dimensions_of_bonding": 3, "is_polar": false, "nearest_neighbours_Å": {"Se–O": 1.69, "Ga–O": 1.93, "Ag–O": 2.56}, "neighbours": {"Ag": "8 O at 2.56 to 2.80 Å", "Ga": "6 O (1 at 1.93, 1 at 1.96 and 4 at 2.00 Å) [GaO₆ octahedron, angles 83 to 97°]", "Se1 and Se2": "3 O at 1.69 to 1.71 Å [SeO₃ trigonal pyramid]", "O1 and O3": "1 Se at 1.71 Å, 1 Ga at 1.96 to 2.00 Å (Se–O–Ga 128 to 132°) and 2 Ag at 2.56 to 2.80 Å", "O2": "1 Se at 1.69 Å and 1 Ga at 1.93 Å (Se–O–Ga 127°)", "O4": "1 Se at 1.71 Å, 1 Ga at 2.00 Å (Se–O–Ga 133°) and 1 Ag at 2.62 Å"}, "shortest_distances_of_other_pairs_Å": {"Ag–Ga": 3.61}, "lowest_mixture_of_other_formulas": [{"formula": "Ga2(SeO3)3", "space_group": "P6_3/m", "share_of_atoms": 0.7, "formation_energy_eV_per_atom": -1.233, "structure_is_by_analogy": true}, {"formula": "Ag2SeO3", "space_group": "P2_1/c", "share_of_atoms": 0.3, "formation_energy_eV_per_atom": -0.561, "structure_is_from": "the Materials Project"}], "energy_above_that_mixture_meV_per_atom": -10}, "notes_on_the_results": {"notes": ["Through its 8 O, Ag shares edges with 2 Ag, 4 Ga and 3 Se, and corners with 2 Ag and 2 Se. Through its 6 O, Ga shares edges with 4 Ag, and corners with 6 Se. Through its 3 O, Se1 shares edges with 2 Ag, and corners with 3 Ga. Through its 3 O, Se2 shares an edge with 1 Ag, and corners with 2 Ag and 3 Ga.", "The relaxed crystal is itself among the listed phases, one built by analogy with a form of NaGaSe₂O₆.", "No moments survive from a start with parallel spins.", "The band gap is direct, at Γ."]}, "run_times": {"relaxation_and_ground_state": ["The learned potential PET-MAD, first guess at the structure, which DFT may not use (40 atoms): 16 s on 4 vCPUs (AMD EPYC).", "r²SCAN single point (40 atoms, 24 k-points, spin-polarised): 18 s on 16 vCPUs (AMD EPYC).", "r²SCAN relaxation, 3 runs (40 atoms): from 18 s (24 k-points, 5 steps) to 29 s (105 k-points, 2 steps) on 16 vCPUs (AMD EPYC), summing to 68 s.", "r²SCAN single point with band energies, 2 runs (40 atoms, 24 k-points): 16 s (bands at 11 k-points) and 28 s (bands at 42 k-points) on 16 vCPUs (AMD EPYC).", "Together these used 36 vCPU-minutes."]}}